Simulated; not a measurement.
{"formula": "Ba2NiTe4O10Cl2", "space_group": "P-1", "property": "band gap and magnetic moments under pressure", "method": {"name": "r²SCAN+U (U = 2.4 eV on Ni), from cells of slightly less and more volume with the shape and atoms relaxed, at 0 K", "program": "dft", "known_error": "In our tests of r²SCAN on nine mostly stiff crystals without moments, the gap's dE/d ln V was on average 1.0 eV from the measured one and its dE/dP 7 meV per GPa, though a soft crystal's error per GPa can be many times that, and those tests say nothing of a magnet's slopes."}, "notes": ["The slopes leave out spin–orbit coupling, which can change them.", "The remaining notes are on the crystal's structure and ground state.", "In our tests on oxides of divalent Mn or Ni, the gap in r²SCAN with a U was mostly too narrow, by up to 1.8 eV.", "r²SCAN+U can choose the wrong magnetic order, or give one to a crystal that really has none."], "caution": "Some of these results are doubtful; see the notes after them.", "structure": {"cell": {"a": 5.531, "b": 7.846, "c": 8.992, "alpha": 92.51, "beta": 101.71, "gamma": 111.06}, "sites": [["Ba", "2i", 0.2875, 0.1661, 0.3883], ["Ni", "1a", 0, 0, 0], ["Te", "2i", 0.0478, 0.6267, 0.362], ["Te", "2i", 0.4725, 0.8129, 0.1024], ["Cl", "2i", 0.1449, 0.3323, 0.0897], ["O", "2i", 0.1352, 0.8373, 0.4951], ["O", "2i", 0.1621, 0.0725, 0.8154], ["O", "2i", 0.2363, 0.5104, 0.4963], ["O", "2i", 0.3759, 0.0221, 0.1144], ["O", "2i", 0.4032, 0.7569, 0.3037]], "relaxed_in": "r²SCAN+U (U = 2.4 eV on Ni)", "starting_structure": "a calculated one from the Open Quantum Materials Database"}, "values": {"gap_slope_with_pressure_meV_per_GPa": -28.4, "gap_slope_with_log_volume_eV": 1.06, "least_direct_gap_slope_with_log_volume_eV": 0.98, "log_moment_slope_with_log_volume": -0.03, "hydrostatic_bulk_modulus_GPa": 37.4}, "ground_state": {"method": "r²SCAN+U", "program": "dft", "energy_above_hull_meV_per_atom": 0, "band_gap_eV": 3.59, "band_gap_with_spin_orbit_eV": 3.57, "magnetic_order": "antiferromagnetic"}, "notes_on_the_results": {"notes": ["With 2% less and more volume (steps of 0.02 in ln V), and the shape and atoms relaxed, in the same magnetic order, the pressure changes by +0.80 and −0.70 GPa, which is a bulk modulus of 37.4 GPa. Each 1% of volume changes a by 0.29%, b by 0.43% and c by 0.30%, and the angles too.", "The r²SCAN+U gap changes by −21 meV when squeezed and by +21 meV when stretched, so dE/d ln V is 1.06 eV and dE/dP is −28.4 meV per GPa.", "The least direct gap changes by −19 meV when squeezed and by +20 meV when stretched, so its dE/d ln V is 0.98 eV and its dE/dP is −26.1 meV per GPa.", "The integral of the spin density's size, which is 0.11 μB per atom, changes by +0.06% when squeezed and by −0.06% when stretched, so d ln m/d ln V is −0.03.", "A slope of under 1 eV in the volume is within the method's error, so even its sign is unsure."]}, "run_times": {"this_property": ["r²SCAN+U relaxation in a fixed cell, 9 runs (38 atoms, 60 k-points, spin-polarised): from 2.2 min (4 steps) to 4.9 min (7 steps) on 16 vCPUs (AMD EPYC), summing to 29 min.", "r²SCAN+U single point with band energies, 3 runs (38 atoms, 60 k-points, spin-polarised): from 1.8 min to 3.1 min (both of those: bands at 64 k-points) on 16 vCPUs (AMD EPYC), summing to 6.8 min.", "Together these used 9.5 vCPU-hours."]}}